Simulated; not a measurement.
{"step": "SiHBr2* → SiHBr* + Br*", "face": "C49-TiSi₂(021)", "about": "Part of a network of reactions for the thermal atomic layer deposition of TiSi2 on itself. The slab was cut from the crystal at rev-vdW-DF2's lattice (a = 3.537, b = 13.585, c = 3.572 Å), and is 8.6 Å thick, with its lowest 56% of atoms held and Si outermost. In rev-vdW-DF2 it had the lowest surface energy, by only 0.1%, of 34 endings of 9 low-index faces that aren't polar, each in its smallest cell, at chemical potentials midway between those of the film's equilibria with its two neighbouring solids. In rev-vdW-DF2's tests of this slab with Cl, CO and an adatom, a finer k-mesh than the energies' moved an energy of adsorption by up to 0.010 eV (0.7%), a wider cell (where the site was the same) by 0.01 eV (0.8%), and more held layers by 0.04 eV (3.3%), where the percentages are of those energies' mean size. By rev-vdW-DF2's static energies this ending would take up more Si even at the film's Si-poor limit, so a lone fragment here binds to a face that would probably be partly covered. The solid TiSi2 of a cycle's reactions is the usual form, against which this one's static energy is -0.015 eV an atom in rev-vdW-DF2. The film is taken to be this form of the crystal, though it may grow in another, or be amorphous.", "method": "Plane-wave PAW DFT in our DFT code. rev-vdW-DF2 made the structures and vibrations, from starts that learned potentials proposed, and r²SCAN+rVV10, optB88-vdW and RPBE are single points on those structures. optB88-vdW is close kin to rev-vdW-DF2, so their agreement shows little, and RPBE has no dispersion, so it binds large fragments too weakly. A star marks what is adsorbed. Each fragment is alone in its cell on a clean face, where a film that grows is crowded and rough. Energies are electronic, with no zero-point energy unless they say so. The slab is Ti30Si60, with its lowest 50 atoms held, in a cell of 1.36 nm² by 25 Å, with a dipole correction. Its k-mesh is 2×2 shifted for structures and 3×3 for energies, which are extrapolated from a Gaussian smearing of 0.2 eV. Each energy had a search for lower electronic states. rev-vdW-DF2's also tested for a magnet, and the other methods have spin only where it found one. Wavenumbers are with the slab held still, so by the reduced mass the stretch of a bond to one of its atoms is too low, by up to about half where that atom is much the lighter. Reactants and products are each at their lowest found, and apart, from runs that aren't among those timed here. Atoms count as bonded within 1.22 times the sum of their covalent radii plus 0.1 Å, and hollows of different stacking aren't told apart.", "search": "The learned potential PET-MAD began 18 scans and 40 guesses with the bonds half made, and refined the lowest, which it also tried at 24 other places. Another learned potential climbed from 32 copies of the lowest tops. DFT tried 2 of the lowest paths, and a lower one may exist. Moves between sites and conformers are taken to be faster than the step. One calculator jumped between all these structures, which is the likely cause of any warning on its trajectory's energy.", "known_errors": ["Against 15 barriers of small molecules on Ru, Rh, Ir and NiAl, derived from measurements (three are those of functionals that match molecular beams, one of them RPBE), the mean absolute error was 0.41 eV (46% of the mean size) in rev-vdW-DF2, 0.50 (55%) in r²SCAN+rVV10, 0.35 (39%) in optB88-vdW and 0.16 (18%) in RPBE. On average rev-vdW-DF2 put the 7 from the gas 0.56 eV (77%) too low, the 5 splittings on the surface 0.29 eV (31%) too low and the 3 recombinations 0.28 eV (22%) too high. In rev-vdW-DF2, 29 differences between them of over 0.2 eV (0.87 on average) were 58% off, and 86% had the right sign. So rev-vdW-DF2 missed our pass mark (0.2 eV and 25%, with differences under 50% off and 85% right in sign). RPBE met it. Trends between faces are barely tested. No measured case had a halogen, a precursor or a large ligand, or was on Mo or a silicide.", "A random 162 steps were searched again on PET-MAD alone, about three times as hard and from another seed. In rev-vdW-DF2 its top was over 0.1 eV lower (about 14% of a typical barrier) in 24, and that much higher in 11. Only 10 of the lower ones were converged saddles that lead to the products, and those were at most 0.5 eV lower.", "As a test of the program alone, VASP made r²SCAN+rVV10 single points on the same structures for 1099 steps of smaller fragments without spin. Its barriers differed from our DFT code's by a mean 0.004 eV (0.6% of their mean size), and by at most 0.03."], "outcome": "On the lowest proposed path DFT found no saddle, and its start relaxed straight to the products. The top is no stationary point: DFT relaxed it with its reacting coordinates held where PET-MAD's path was highest, and with springs on any other bond within the adsorbate that was about to part.", "top_above_the_reactants_eV": {"r²SCAN+rVV10": 0.18, "optB88-vdW": 0.13, "RPBE": 0.58}, "reaction_energy_eV": {"rev-vdW-DF2": -0.58, "r²SCAN+rVV10": -0.69, "optB88-vdW": -0.53, "RPBE": -0.52, "range": "0.17 eV, 29% of their mean size (0.16 eV without RPBE)", "signs": "agree"}, "rates": {"about": "By transition-state theory, at kT/h over the highest in free energy of the top and the two sides, with no tunnelling, diffusion or count of equivalent paths. Where two fragments meet, a constant is per site, and is to be multiplied by both coverages. The adsorbate's atoms vibrate harmonically on a rigid slab, with imaginary modes and those under 50 cm⁻¹ raised to that, which understates the entropy of what is loosely bound.", "°C": [200, 300, 400], "forward": {"rev-vdW-DF2_zero_point_change_to_the_top_eV": -0.03, "rev-vdW-DF2_prefactor_over_the_top_at_300_°C_per_s": "1.0e+12", "log10_rate_constant_per_s": {"rev-vdW-DF2": [11.9, 11.9, 12.0], "r²SCAN+rVV10": [10.4, 10.7, 11.0], "optB88-vdW": [10.9, 11.1, 11.3], "RPBE": [6.1, 7.1, 7.9], "range": [5.8, 4.8, 4.1], "range_without_RPBE": [1.5, 1.2, 1.0]}}, "backward": {"rev-vdW-DF2_zero_point_change_to_the_top_eV": -0.02, "rev-vdW-DF2_prefactor_over_the_top_at_300_°C_per_s": "9.7e+11", "log10_rate_constant_per_s": {"rev-vdW-DF2": [5.5, 6.7, 7.5], "r²SCAN+rVV10": [2.9, 4.5, 5.7], "optB88-vdW": [5.1, 6.3, 7.2], "RPBE": [0.4, 2.5, 3.9], "range": [5.1, 4.2, 3.6], "range_without_RPBE": [2.6, 2.2, 1.8]}}}, "in_rev-vdW-DF2": {"apart": {"SiHBr2*": "Si to 1 Si and 1 Ti; H to 1 Ti", "Br*": "Br to 1 Si and 1 Ti", "SiHBr*": "Si to 2 Si"}, "along_the_path": {"top": {"eV_against_the_top_on_the_structures_mesh": 0.0, "parting_Si2–Br4_Å": 3.25, "bonded": "Br to 1 Si and 1 Ti; Si to 1 Si and 2 Ti; Br to 1 Si and 2 Ti"}, "after": {"eV_against_the_top_on_the_structures_mesh": -0.01, "parting_Si2–Br4_Å": 3.25, "bonded": "Br to 1 Si and 1 Ti; Si to 1 Si and 2 Ti; Br to 1 Si and 2 Ti"}}, "at_the_top": {"bonds_to_the_slab_Å": {"Br1–Si(s)": [2.39], "Br1–Ti(s)": [2.88], "Si2–Si(s)": [2.3], "Si2–Ti(s)": [2.47, 2.95], "Br4–Ti(s)": [2.66, 2.75], "Br4–Si(s)": [2.7]}, "own_bonds_Å": {"Br1–Si2": 2.72, "Si2–H3": 1.5}, "bader_charge_e": -1.1, "bader_charges_e": {"Br1": -0.56, "Si2": 0.61, "H3": -0.6, "Br4": -0.55}, "work_function_eV": {"clean": 4.95, "with_it": 4.63}, "d_band_centre_of_the_bonded_atoms_when_clean_eV": 1.01, "largest_move_of_a_slab_atom_Å": 1.08, "wavenumbers_cm-1": "47 68 93 100 127 140 175 221 303 481 633 2124", "structure_Å": "Br1 0.00 0.00 1.44; Si2 2.64 -0.49 0.99; H3 2.71 -0.52 2.49; Br4 5.26 -2.42 1.05; Ti(s) 1.10 1.01 -1.02; Si(s) -0.69 -1.08 -0.58; Ti(s) 3.75 -1.39 -1.01; Si(s) 3.72 1.33 0.10; Ti(s) 6.40 -3.65 -1.01; Si(s) 6.90 -0.42 0.27"}}, "notes_on_the_results": {"doubts": ["The top moves an atom of the slab by 1.08 Å, so it doesn't simply lie on the face as that was cut."]}, "run_times": ["a search for a fragment's poses with the learned potential PET-MAD (94 atoms): 480 s on 16 vCPUs (Intel Xeon).", "a search for a step's saddles with the learned potential PET-MAD (94 atoms): 1,211 s on 16 vCPUs (AMD EPYC).", "rev-vdW-DF2 search for a saddle and its ends in our DFT code, with the learned potential PET-MAD choosing the steps, 2 runs (94 atoms): 550 to 1,189 s each on 16 vCPUs (AMD EPYC, Intel Xeon).", "rev-vdW-DF2 relaxation of a slab in our DFT code (90 atoms): 52 s on 16 vCPUs (Intel Xeon).", "rev-vdW-DF2 single point on a slab in our DFT code, with a search for lower electronic states, 3 runs (90 to 94 atoms): 31 to 720 s each on 16 vCPUs (AMD EPYC, Intel Xeon).", "r²SCAN+rVV10 single point on a slab in our DFT code, with a search for lower electronic states, 2 runs (90 to 94 atoms): 119 to 133 s each on 16 vCPUs (AMD EPYC).", "optB88-vdW single point on a slab in our DFT code, with a search for lower electronic states, 2 runs (90 to 94 atoms): 33 to 81 s each on 16 vCPUs (AMD EPYC, Intel Xeon).", "RPBE single point on a slab in our DFT code, with a search for lower electronic states, 2 runs (90 to 94 atoms): 44 to 132 s each on 16 vCPUs (AMD EPYC, Intel Xeon).", "searches for saddles and their ends with a learned potential, and not DFT (94 atoms): 28 s on one shared H100.", "rev-vdW-DF2 force constants of an adsorbate by finite differences in our DFT code (94 atoms): 424 s on 16 vCPUs (Intel Xeon)."]}